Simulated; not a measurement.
{"formula": "Rb2Ba6Sb5HO", "space_group": "I4/mcm", "property": "relaxed structure and formation energy", "method": {"name": "r²SCAN+rVV10", "program": "dft"}, "notes": ["A learned potential took the relaxation's first steps, and DFT finished it. No distortion of lower symmetry was looked for, except any that an order of spins or orbitals brings, so the crystal may be unstable against one.", "The values with spin–orbit coupling rest on a further run, with no atom moved. All the others leave it out.", "The hull is built from a list of measured and predicted phases of these elements, in the same method. Most of those were relaxed by a learned potential and then loosely by DFT, which in a few left the potential's cell as it was.", "A label such as Ba1 counts that element's sites, in the structure's order.", "Our list of phases has no other structure of this formula, so none was compared.", "Without spin–orbit coupling, a narrow gap in r²SCAN+rVV10 of a compound of Sb, Te, Hg or Tl can be too wide as well as too narrow."], "structure": {"cell": {"a": 8.822, "c": 28.066}, "sites": [["Rb", "8h", 0.1677, 0.6677, 0], ["Ba", "8f", 0, 0, 0.0932], ["Ba", "16l", 0.1586, 0.6586, 0.194], ["Sb", "4a", 0, 0, 0.25], ["Sb", "16l", 0.116, 0.616, 0.3974], ["O", "4b", 0, 0.5, 0.25], ["H", "4c", 0, 0, 0]], "relaxed_in": "r²SCAN+rVV10", "before_relaxation": {"source": "a calculated one from the Materials Project", "space_group": "I4/mcm", "cell": {"a": 8.899, "c": 28.501}, "sites": [["Rb", "8h", 0.1675, 0.6675, 0], ["Ba", "8f", 0, 0, 0.0927], ["Ba", "16l", 0.1584, 0.6584, 0.1937], ["Sb", "4a", 0, 0, 0.25], ["Sb", "16l", 0.1155, 0.6155, 0.3974], ["O", "4b", 0, 0.5, 0.25], ["H", "4c", 0, 0, 0]]}}, "values": {"formation_energy_eV_per_atom": -1.299, "energy_above_hull_meV_per_atom": 16, "cohesive_energy_eV_per_atom": 3.58, "band_gap_eV": 1.1, "gap_is_direct": false, "least_direct_gap_eV": 1.19, "density_g_per_cm3": 4.93, "volume_Å3_per_atom": 36.41, "magnetic_order": "none", "formation_energy_with_spin_orbit_eV_per_atom": -1.3, "band_gap_with_spin_orbit_eV": 1.06, "least_direct_gap_with_spin_orbit_eV": 1.16, "dimensions_of_bonding": 3, "is_polar": false, "nearest_neighbours_Å": {"Ba–O": 2.53, "Ba–H": 2.61, "Sb–Sb": 2.89, "Rb–H": 3.28, "Ba–Sb": 3.55}, "neighbours": {"Rb": "2 H at 3.28 Å (144° apart) and 6 Sb (4 at 3.84 and 2 at 3.95 Å)", "Ba1": "1 H at 2.61 Å, 5 Sb (4 at 3.55 and 1 at 4.40 Å), 4 Rb at 4.20 Å and 4 Ba at 4.36 Å", "Ba2": "1 O at 2.53 Å and 4 Sb (2 at 3.55 and 2 at 3.67 Å) [1 more Sb at 3.81 Å]", "Sb1": "10 Ba (8 at 3.67 and 2 at 4.40 Å)", "Sb2": "1 Sb at 2.89 Å, 5 Ba (4 at 3.55 and 1 at 3.81 Å) and 3 Rb (2 at 3.84 and 1 at 3.95 Å)", "O": "4 Ba at 2.53 Å [OBa₄ tetrahedron, angles 103 to 113°]", "H": "2 Ba at 2.61 Å (180° apart) and 4 Rb at 3.28 Å [HBa₂Rb₄ octahedron, uneven bonds]"}, "shortest_distances_of_other_pairs_Å": {"Ba–Ba": 3.88}, "lowest_mixture_of_other_formulas": [{"formula": "RbBa4Sb3O", "space_group": "I4/mcm", "share_of_atoms": 0.6, "formation_energy_eV_per_atom": -1.566, "structure_is_from": "the Materials Project"}, {"formula": "Ba2SbH", "space_group": "P4/nmm", "share_of_atoms": 0.267, "formation_energy_eV_per_atom": -1.122, "structure_is_from": "Alexandria"}, {"formula": "RbSb", "space_group": "P2_1/c", "share_of_atoms": 0.133, "formation_energy_eV_per_atom": -0.569, "structure_is_from": "the Materials Project"}], "energy_above_that_mixture_meV_per_atom": 16}, "notes_on_the_results": {"notes": ["The formation energy is relative to bcc Rb, bcc Ba, rhombohedral Sb, O₂ molecules and H₂ molecules.", "The relaxed crystal is itself among the listed phases, one from the Materials Project, and the Materials Project or the COD lists a sample in its space group.", "No moments survive from a start with parallel spins.", "The band gap is indirect, from the zone-boundary point k = (0.5, 0.5, 0) to a point near k = (0.5, 0, 0.06). The least direct gap lies at the zone-boundary point k = (0.5, 0.5, 0). Here k is in the reciprocal axes of the conventional cell."], "on_the_method": {"known_error": "On compounds with a large volume per atom in our tests, it missed measured formation enthalpies by 0.06 eV per atom and volumes by 1.7% on average. Its competing phases and elements may have used any of our builds. Put on one zero, their energies agreed within 0.13 meV per atom in nine of ten, but about one magnetic run in fifty ended in another state."}}, "run_times": {"relaxation_and_ground_state": ["The learned potential PET-MAD, first guess at the structure, which DFT may not use (30 atoms): 14 s on 4 vCPUs (AMD EPYC).", "r²SCAN+rVV10 single point (30 atoms, 9 k-points, spin-polarised): 12 s on 16 vCPUs (AMD EPYC).", "r²SCAN+rVV10 single point (30 atoms, 9 k-points): 19 s on 4 vCPUs (AMD EPYC).", "r²SCAN+rVV10 relaxation, 2 runs (30 atoms): 12 s (9 k-points, 6 steps) and 13 s (36 k-points, 2 steps) on 16 vCPUs (AMD EPYC).", "r²SCAN+rVV10 single point with band energies, 2 runs (30 atoms, 9 k-points): 23 s (bands at 37 k-points) and 24 s (bands at 32 k-points) on 16 vCPUs (AMD EPYC).", "r²SCAN+rVV10+SOC single point with band energies (30 atoms, 9 k-points, bands at 9 k-points): 34 s on 16 vCPUs (AMD EPYC).", "Together these used 34 vCPU-minutes."]}}